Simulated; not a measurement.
{"formula": "CuCdVO4", "space_group": "Cmcm", "property": "electric field gradients and quadrupole couplings", "method": {"name": "r²SCAN", "program": "dft", "known_error": "In our tests on 74 crystals, 83 quadrupole couplings of various elements lay typically 10% from the measured ones, and within 25% four times in five, though small ones can be far off."}, "notes": ["The gradients are for atoms at rest. Vzz is the tensor's principal value of largest size. A coupling is the size of eQVzz/h, for the isotope's tabulated quadrupole moment Q (Stone, IAEA, INDC(NDS)-0833, 2021). A site's number counts its element's sites in the structure's order.", "The remaining notes are on the crystal's structure and ground state.", "r²SCAN binds monovalent Cu in oxides too weakly against divalent Cu and the metal, by about 0.1 eV for each Cu atom in our test against measurement. So it makes Cu₂O unstable against CuO and Cu, though the real one is stable.", "r²SCAN puts Cu's and Ag's filled d levels too high, so such a compound's gap is typically 0.8 to 1.5 eV too narrow, and can close."], "caution": "Some of these results are doubtful; see the notes after them.", "structure": {"cell": {"a": 5.982, "b": 8.996, "c": 6.492}, "sites": [["Cu", "4c", 0, 0.3075, 0.25], ["Cd", "4a", 0, 0, 0], ["V", "4c", 0, 0.6344, 0.25], ["O", "8f", 0, 0.2585, 0.5323], ["O", "8g", 0.2333, 0.5174, 0.25]], "relaxed_in": "r²SCAN", "starting_structure": "a measured one from the Crystallography Open Database"}, "values": {"sites": {"Cu": {"Vzz_1e21_V_per_m2": -6.13, "asymmetry": 0.7, "Vzz_axis": "along c", "isotope": "63Cu", "quadrupole_coupling_size_MHz": 32.6, "highest_NQR_line_MHz": 17.6}, "Cd": {"Vzz_1e21_V_per_m2": 3.39, "asymmetry": 0.39}, "V": {"Vzz_1e21_V_per_m2": -1.16, "asymmetry": 0.06, "isotope": "51V", "quadrupole_coupling_size_MHz": 1.46, "highest_NQR_line_MHz": 0.313}, "O1": {"Vzz_1e21_V_per_m2": -3.47, "asymmetry": 0.8, "isotope": "17O", "quadrupole_coupling_size_MHz": 2.15, "highest_NQR_line_MHz": 0.587}, "O2": {"Vzz_1e21_V_per_m2": 2.48, "asymmetry": 0.12, "isotope": "17O", "quadrupole_coupling_size_MHz": 1.54, "highest_NQR_line_MHz": 0.46}}}, "ground_state": {"method": "r²SCAN", "program": "dft", "energy_above_hull_meV_per_atom": 27, "magnetic_order": "none"}, "notes_on_the_results": {"notes": ["By Löwdin's projections, Cu's d orbitals hold 9.69 electrons, and dxy + dx²−y² − (dxz + dyz)/2 − dz² is +0.19, with z along the axis of Vzz. These counts move charge from anions to cations, so they compare only between sites with like neighbours, and to about 0.03 electron. A positive imbalance makes Vzz more positive, but uneven p orbitals, which aren't counted, often outweigh it.", "Where the asymmetry is near 1, Vzz's sign and axis say little."]}, "run_times": {"this_property": ["r²SCAN single point with electric field gradients (14 atoms, 240 k-points): 16 s on 4 vCPUs (AMD EPYC).", "r²SCAN single point (14 atoms, 240 k-points): 22 s on 4 vCPUs (AMD EPYC).", "Together these used 2.5 vCPU-minutes."]}}